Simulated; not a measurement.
{"material": "TiN(001) on C-ended W₂C(110) (ζ-Fe₂N structure)", "family": "metal films on conducting carbides and nitrides", "design": {"metal": "TiN(001)", "substrate": "W2C(110):C"}, "interface": "TiN(001) on C-ended W₂C(110) (ζ-Fe₂N structure)", "metal_structure": "rock salt", "model": "A clean film on a clean face, at 0 K. It is strained to a common cell with at least six of its atoms to a layer, and never to a smaller one or a multiple of that, even where the two lattices match, so it usually meets the face at many different sites. The work of adhesion is the work to part them, or twice the metal's surface energy if that is less. The contact angle follows from it by the Young–Dupré equation.", "method": "r²SCAN+rVV10 with PAW at 450 eV, in the DFT code. The learned potential PET-MAD searched for the face's reconstruction and the film's placing, and DFT relaxed the lowest that it found, with the ceramic's lower half held and the film's outer layers rigid. There is no dipole correction. Each material's crystal and surface energy, and an insulator's band edges, were calculated once beforehand, and aren't among this design's timed runs.", "check_against_measurements": {"summary": "The work of adhesion was compared with published wetting, mostly read at second hand (Samsonov 1980, Xiao 1996, Nicholas 1998, Frage 2002, and others). Nearly all is of liquid drops, whose works were divided by 0.78, the median ratio of the liquids' measured tensions to the calculated surface energies. Only six pairs on these crystals were scored, too few for a verdict. Changes between Ag, Cu, Co and Ni on TiN were 0.89 J/m² off, against 1.68 for predicting none. The one change of substrate was 2.7 J/m² off, against a single doubtful angle for Co on ZrN, so the least change is supported only for a change of metal. On TiN and TiC, Ag, Cu, Co and Sn came out 0.5 to 1.2 J/m² too high. Pairs that reacted in the laboratory or were disputed were left out, though some are allowed here, such as Co on TiC. The angle was not scored, and the height is unchecked. Those six are all on the rock salt structure. Two that were found later, Cu on Mo₂C and Ag on Ti₂SnC, were missed by 0.1 and 0.2 J/m². The second was calculated to wet fully, so its value is just twice silver's surface energy. The other structures are unchecked, as are films of Sb, Bi and compounds.", "properties": {"work of adhesion": {"bar": "missed, with an error in a change of 1.30 J/m² where at most 0.45 was allowed, on 4 independent changes where 8 were needed", "least_change_taken_as_resolved": "1.5 J/m²"}}}, "warnings": ["This face's ending names its highest atoms, or an ionic crystal's highest cation, which needn't make up its whole outer plane.", "The film is perfectly ordered, and none of its elements is let gather at a face. Its contact angle is only formal."], "work_of_adhesion_J_per_m2": 2.4, "work_to_part_J_per_m2": 2.4, "work_to_part_before_sides_relax_J_per_m2": 3.56, "work_to_part_by_PET_MAD_J_per_m2": 1.66, "contact_angle_degrees": 70, "metal_surface_energy_J_per_m2": 1.78, "ceramic_surface_energy_mean_of_both_faces_J_per_m2": 3.34, "first_layer_above_highest_ceramic_atom_angstrom": 2.09, "first_layer_to_nearest_ceramic_atom": {"N–W": {"least_angstrom": 2.16, "mean_angstrom": 2.81}, "N–C": {"least_angstrom": 2.62, "mean_angstrom": 2.89}, "Ti–W": {"least_angstrom": 2.65, "mean_angstrom": 2.83}, "Ti–C": {"least_angstrom": 2.09, "mean_angstrom": 2.59}}, "in_the_top_angstrom_of_a_cell_of_the_bare_face": "4 C and 2 W", "area_angstrom2": 79.8, "film_principal_strains": [0.0396, -0.0447], "angle_as_laid_between_film_shortest_in_plane_bond_and_face_shortest_repeat_degrees": 11.9, "k_mesh": [3, 3, 1], "crystals": ["W₂C is indexed in Pbcn, with a = 4.710 Å, b = 6.064 Å, c = 5.195 Å, as DFT relaxed it. It started from the Materials Project's entry mp-2034, which PET-MAD relaxed first."], "structure_relaxed_by_PET_MAD": {"cell_angstrom": [[7.679, -5.195, 0.0], [7.679, 5.195, 0.0], [0.0, 0.0, 29.692]], "elements": ["W", "W", "W", "W", "C", "C", "C", "C", "C", "C", "C", "C", "W", "W", "W", "W", "W", "W", "W", "W", "W", "W", "W", "W", "W", "W", "W", "W", "C", "C", "C", "C", "C", "C", "C", "C", "W", "W", "W", "W", "W", "W", "W", "W", "W", "W", "W", "W", "W", "W", "W", "W", "C", "C", "C", "C", "C", "C", "C", "C", "W", "W", "W", "W", "W", "W", "W", "W", "W", "W", "W", "W", "Ti", "Ti", "Ti", "Ti", "Ti", "Ti", "Ti", "Ti", "Ti", "N", "N", "N", "N", "N", "N", "N", "N", "N", "Ti", "Ti", "Ti", "Ti", "Ti", "Ti", "Ti", "Ti", "Ti", "N", "N", "N", "N", "N", "N", "N", "N", "N", "Ti", "Ti", "Ti", "Ti", "Ti", "Ti", "Ti", "Ti", "Ti", "N", "N", "N", "N", "N", "N", "N", "N", "N", "Ti", "Ti", "Ti", "Ti", "Ti", "Ti", "Ti", "Ti", "Ti", "N", "N", "N", "N", "N", "N", "N", "N", "N"], "positions_angstrom": [[10.725, -1.946, 15.655], [2.89, -2.142, 15.642], [6.878, 4.741, 15.635], [6.763, -0.637, 15.621], [8.767, -1.254, 15.658], [8.742, 3.943, 15.7], [12.688, -1.267, 15.655], [4.809, -1.358, 15.654], [3.619, 1.373, 14.946], [11.321, 1.275, 14.877], [7.432, 1.222, 14.899], [7.514, -3.843, 14.911], [1.754, 0.456, 14.618], [9.388, 0.473, 14.623], [5.577, 2.136, 14.668], [5.557, -3.058, 14.616], [12.104, -0.363, 13.847], [4.366, -0.356, 13.894], [8.26, -2.21, 13.855], [8.215, 2.951, 13.876], [3.22, 2.199, 12.916], [10.886, 2.184, 12.895], [7.034, 0.404, 12.9], [7.064, -4.771, 12.908], [9.7, -0.408, 12.023], [2.021, -0.409, 12.04], [5.865, 2.997, 12.047], [5.855, -2.185, 12.031], [11.636, -1.276, 11.971], [3.95, -1.274, 11.985], [7.79, -1.317, 11.97], [7.791, 3.877, 11.99], [6.623, 1.299, 11.038], [6.628, -3.895, 11.042], [2.787, 1.302, 11.048], [10.465, 1.3, 11.035], [4.7, 0.435, 11.035], [12.385, 0.437, 11.023], [8.545, -3.032, 11.026], [8.538, 2.166, 11.035], [7.377, 4.774, 10.085], [7.377, -0.422, 10.085], [11.216, -2.176, 10.085], [3.537, -2.176, 10.085], [6.082, 2.163, 9.182], [6.082, -3.032, 9.182], [2.242, 0.434, 9.183], [9.921, 0.434, 9.183], [12.62, -0.327, 8.243], [4.942, -0.327, 8.243], [8.781, -2.272, 8.242], [8.781, 2.923, 8.242], [6.859, 3.91, 8.284], [6.859, -1.285, 8.284], [10.698, -1.313, 8.284], [3.019, -1.313, 8.284], [3.2, 1.137, 5.502], [10.879, 1.137, 5.502], [7.039, 1.46, 5.5], [7.039, -3.735, 5.5], [7.689, 0.428, 7.279], [7.689, -4.768, 7.279], [3.85, 2.17, 7.279], [11.529, 2.17, 7.279], [10.107, -0.471, 6.526], [2.428, -0.471, 6.526], [6.268, 3.07, 6.526], [6.268, -2.126, 6.526], [9.094, -3.071, 5.757], [9.094, 2.124, 5.757], [5.256, 0.473, 5.756], [12.934, 0.473, 5.756], [12.916, -0.716, 17.812], [15.647, -2.398, 17.729], [17.259, -0.118, 17.705], [19.058, 2.081, 17.981], [18.199, -4.149, 17.816], [19.995, -1.794, 17.752], [21.575, 0.595, 17.976], [14.721, 1.642, 17.816], [24.128, -1.238, 17.786], [20.29, -3.857, 17.876], [15.049, -0.363, 17.776], [16.852, 1.891, 17.854], [10.856, -1.015, 17.77], [17.854, -2.139, 17.784], [19.459, 0.19, 17.937], [13.462, -2.71, 17.935], [22.056, -1.493, 17.77], [16.065, -4.385, 17.902], [10.892, -0.967, 19.973], [13.488, -2.679, 20.008], [15.167, -0.387, 19.924], [16.863, 1.902, 19.939], [16.058, -4.408, 19.958], [17.754, -2.11, 19.92], [19.43, 0.168, 20.003], [20.297, -3.85, 19.95], [22.028, -1.54, 19.974], [13.031, -0.676, 19.948], [15.625, -2.389, 19.893], [17.299, -0.11, 19.897], [19.006, 2.208, 19.989], [18.177, -4.136, 19.916], [19.894, -1.831, 19.932], [21.595, 0.476, 19.987], [14.744, 1.632, 19.906], [24.14, -1.254, 19.94], [13.049, -0.675, 22.08], [15.609, -2.407, 22.08], [17.315, -0.098, 22.08], [19.022, 2.211, 22.08], [18.169, -4.138, 22.08], [19.875, -1.829, 22.08], [21.581, 0.48, 22.08], [14.756, 1.634, 22.08], [24.141, -1.252, 22.08], [20.302, -3.85, 22.08], [15.182, -0.386, 22.08], [16.889, 1.923, 22.08], [10.916, -0.964, 22.08], [17.742, -2.118, 22.08], [19.448, 0.191, 22.08], [13.476, -2.695, 22.08], [22.008, -1.541, 22.08], [16.036, -4.427, 22.08], [10.916, -0.964, 24.192], [13.476, -2.695, 24.192], [15.182, -0.386, 24.192], [16.889, 1.923, 24.192], [16.036, -4.427, 24.192], [17.742, -2.118, 24.192], [19.448, 0.191, 24.192], [20.302, -3.85, 24.192], [22.008, -1.541, 24.192], [13.049, -0.675, 24.192], [15.609, -2.407, 24.192], [17.315, -0.098, 24.192], [19.022, 2.211, 24.192], [18.169, -4.138, 24.192], [19.875, -1.829, 24.192], [21.581, 0.48, 24.192], [14.756, 1.634, 24.192], [24.141, -1.252, 24.192]]}, "structure_relaxed_by_DFT": {"cell_angstrom": [[7.679, -5.195, 0.0], [7.679, 5.195, 0.0], [0.0, 0.0, 29.692]], "elements": ["W", "W", "W", "W", "C", "C", "C", "C", "C", "C", "C", "C", "W", "W", "W", "W", "W", "W", "W", "W", "W", "W", "W", "W", "W", "W", "W", "W", "C", "C", "C", "C", "C", "C", "C", "C", "W", "W", "W", "W", "W", "W", "W", "W", "W", "W", "W", "W", "W", "W", "W", "W", "C", "C", "C", "C", "C", "C", "C", "C", "W", "W", "W", "W", "W", "W", "W", "W", "W", "W", "W", "W", "Ti", "Ti", "Ti", "Ti", "Ti", "Ti", "Ti", "Ti", "Ti", "N", "N", "N", "N", "N", "N", "N", "N", "N", "Ti", "Ti", "Ti", "Ti", "Ti", "Ti", "Ti", "Ti", "Ti", "N", "N", "N", "N", "N", "N", "N", "N", "N", "Ti", "Ti", "Ti", "Ti", "Ti", "Ti", "Ti", "Ti", "Ti", "N", "N", "N", "N", "N", "N", "N", "N", "N", "Ti", "Ti", "Ti", "Ti", "Ti", "Ti", "Ti", "Ti", "Ti", "N", "N", "N", "N", "N", "N", "N", "N", "N"], "positions_angstrom": [[10.79, -1.911, 15.667], [2.936, -2.197, 15.645], [6.917, 4.749, 15.629], [6.797, -0.652, 15.637], [8.803, -1.259, 15.636], [8.799, 3.954, 15.694], [12.734, -1.262, 15.624], [4.841, -1.376, 15.637], [3.651, 1.386, 14.935], [11.348, 1.256, 14.844], [7.454, 1.236, 14.924], [7.54, -3.841, 14.9], [1.774, 0.46, 14.601], [9.382, 0.451, 14.567], [5.594, 2.154, 14.62], [5.566, -3.039, 14.558], [12.152, -0.357, 13.799], [4.396, -0.362, 13.862], [8.283, -2.212, 13.824], [8.256, 2.988, 13.852], [3.241, 2.196, 12.894], [10.912, 2.171, 12.878], [7.072, 0.424, 12.901], [7.095, -4.76, 12.9], [9.709, -0.411, 12.005], [2.033, -0.402, 12.028], [5.876, 3.003, 12.017], [5.866, -2.182, 12.02], [11.645, -1.272, 11.944], [3.955, -1.274, 11.965], [7.797, -1.313, 11.952], [7.797, 3.878, 11.97], [6.627, 1.295, 11.037], [6.629, -3.898, 11.037], [2.79, 1.308, 11.042], [10.466, 1.304, 11.027], [4.7, 0.437, 11.021], [12.385, 0.442, 11.002], [8.543, -3.034, 11.012], [8.536, 2.165, 11.019], [7.377, 4.774, 10.085], [7.377, -0.422, 10.085], [11.216, -2.176, 10.085], [3.537, -2.176, 10.085], [6.082, 2.163, 9.182], [6.082, -3.032, 9.182], [2.242, 0.434, 9.183], [9.921, 0.434, 9.183], [12.62, -0.327, 8.243], [4.942, -0.327, 8.243], [8.781, -2.272, 8.242], [8.781, 2.923, 8.242], [6.859, 3.91, 8.284], [6.859, -1.285, 8.284], [10.698, -1.313, 8.284], [3.019, -1.313, 8.284], [3.2, 1.137, 5.502], [10.879, 1.137, 5.502], [7.039, 1.46, 5.5], [7.039, -3.735, 5.5], [7.689, 0.428, 7.279], [7.689, -4.768, 7.279], [3.85, 2.17, 7.279], [11.529, 2.17, 7.279], [10.107, -0.471, 6.526], [2.428, -0.471, 6.526], [6.268, 3.07, 6.526], [6.268, -2.126, 6.526], [9.094, -3.071, 5.757], [9.094, 2.124, 5.757], [5.256, 0.473, 5.756], [12.934, 0.473, 5.756], [12.932, -0.806, 17.764], [15.727, -2.45, 17.414], [17.23, -0.197, 17.668], [19.038, 2.011, 17.916], [18.206, -4.215, 17.751], [20.011, -1.84, 17.721], [21.605, 0.521, 17.946], [14.725, 1.581, 17.762], [24.15, -1.316, 17.723], [20.299, -3.929, 17.868], [15.07, -0.453, 17.753], [16.836, 1.822, 17.854], [10.863, -1.091, 17.752], [17.862, -2.195, 17.76], [19.482, 0.129, 17.929], [13.452, -2.786, 17.914], [22.069, -1.554, 17.766], [16.077, -4.445, 17.895], [10.898, -1.041, 19.887], [13.525, -2.735, 19.964], [15.191, -0.472, 19.847], [16.861, 1.836, 19.904], [16.084, -4.463, 19.905], [17.753, -2.181, 19.841], [19.418, 0.09, 19.964], [20.315, -3.915, 19.905], [22.053, -1.596, 19.91], [13.041, -0.742, 19.908], [15.636, -2.46, 19.846], [17.307, -0.172, 19.871], [19.017, 2.14, 19.934], [18.194, -4.204, 19.87], [19.904, -1.897, 19.899], [21.603, 0.417, 19.948], [14.751, 1.566, 19.859], [24.151, -1.318, 19.904], [13.061, -0.738, 22.032], [15.621, -2.47, 22.032], [17.327, -0.161, 22.032], [19.034, 2.148, 22.032], [18.18, -4.201, 22.032], [19.887, -1.892, 22.032], [21.593, 0.417, 22.032], [14.768, 1.571, 22.032], [24.153, -1.315, 22.032], [20.314, -3.913, 22.033], [15.194, -0.449, 22.033], [16.901, 1.86, 22.033], [10.928, -1.026, 22.033], [17.754, -2.181, 22.033], [19.46, 0.128, 22.033], [13.488, -2.758, 22.033], [22.02, -1.604, 22.033], [16.048, -4.49, 22.033], [10.928, -1.026, 24.145], [13.488, -2.758, 24.145], [15.194, -0.449, 24.145], [16.901, 1.86, 24.145], [16.048, -4.49, 24.145], [17.754, -2.181, 24.145], [19.46, 0.128, 24.145], [20.314, -3.913, 24.145], [22.02, -1.604, 24.145], [13.061, -0.738, 24.145], [15.621, -2.47, 24.145], [17.327, -0.161, 24.145], [19.034, 2.148, 24.145], [18.18, -4.201, 24.145], [19.887, -1.892, 24.145], [21.593, 0.417, 24.145], [14.768, 1.571, 24.145], [24.153, -1.315, 24.145]]}, "run_times": ["search of a film's placings with PET-MAD (144 atoms): 104 s on 16 vCPUs (AMD EPYC).", "r²SCAN+rVV10 relaxation of a slab, 5 runs (72 to 144 atoms): 71 to 594 s each on 16 vCPUs (Intel Xeon)."]}